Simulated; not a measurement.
{"material": "BaTiO₃/LaScO₃ on BaTiO₃(001)", "family": "junctions of perovskite oxides", "design": {"substrate": "BaTiO3", "face": "001", "first": "BaTiO3", "second": "LaScO3"}, "junction": "BaTiO₃/LaScO₃ on BaTiO₃(001)", "structure": "perovskite", "substrate": "BaTiO₃", "face": "(001)", "method": {"program": "dft", "version": "0.2.0 for most permittivities and relaxations of superlattices", "settings": "PAW at 520 eV. Each layer is relaxed in r²SCAN as a strained bulk crystal. Its band edges are those of a dielectric-dependent hybrid, which is PBE0 with its share of exact exchange set once to the inverse of the layer's electronic permittivity in r²SCAN. r²SCAN adds the shifts from a finer k-mesh and from spin–orbit coupling. The potentials at the atoms of an r²SCAN superlattice line up the two layers, whose middles are held while the interfaces relax, and the barriers are the mean of its two interfaces'."}, "check_against_measurements": {"summary": "The barrier for holes was compared with five measured junctions (Schafranek et al., 2011; Treske et al., 2015; Baniecki et al., 2017; Kim et al., 2019; Hoffmann et al., 2026), which are too few for a verdict. Two of the five are photoemission values that their authors think 0.3 and 0.4 eV too small, and two more junctions were left out since laboratories disagree. Its mean error was 0.58 eV in a value, more than the measured values' mean size of 0.34 eV, and 0.43 eV in a change between two junctions, which beats predicting no change (0.73 eV) only through one of the five. Two barriers calculated as 1.1 eV were measured as 0.16 and 0.30 eV, and one calculated as −0.54 eV as 0.15 eV. HSE06, which hadn't been chosen beforehand, did better on the same five, with 0.37 eV in a value and 0.16 eV in a change. The barrier for electrons did worse than predicting no change, with a mean error of 1.2 eV on six junctions, whose values were derived from valence offsets and gaps, or from tunnelling fits that their authors call underestimates (Kim et al., 2017 and 2019; Cho et al., 2021). Alloys and the gaps are unchecked.", "properties": {"barrier for holes": {"bar": "missed, with too few cases, an error in a change of 0.43 eV, against a bar of 0.35 and 0.73 for predicting no change, and an error in a value of 0.58 eV, against a bar of 0.17", "least_change_taken_as_resolved": "0.75 eV"}}, "failed": {"barrier for electrons": "an error in a change of 0.83 eV, against a bar of 0.13 and 0.27 for predicting no change"}}, "warnings": "An alloy is one small ordered cell, the interfaces are undoped, and the atoms don't vibrate. Whether a layer could be grown, or would relax its strain, separate or take another structure, is untested. Each bulk layer keeps a centre of inversion, so a ferroelectric is calculated unpolarised. The superlattice's free planes can polarise. In five junctions with a titanate, barring their moves in the plane changed the r²SCAN line-up by up to 0.05 eV. Relaxed in the DFT code's r²SCAN, eleven alloys' lattice constants lay from 0.1% below to 0.8% above the interpolated ones, so an alloy's strains can be out by that much. Two B cations in equal amounts are in rock-salt order, whose gap may be far from a random alloy's. The layers share an AO plane at one interface and a BO₂ plane at the other, and the barriers are the mean of the two. Those planes leave no charge even where the cations' valences differ, so any electron gas is left out.", "definitions": "The barrier for electrons is the second layer's conduction edge less the first's, and that for holes is the first's valence edge less the second's. Of the four methods, the last is the result, and the only one that the check against measurements speaks of. The substrate only sets the lattice in the plane. Strain is positive under tension, against a lattice that in an alloy is interpolated linearly between calculated ones.", "barriers_from_the_first_layer_into_the_second_eV": {"r²SCAN": {"electrons": 2.369, "holes": -0.064}, "HSE06": {"electrons": 2.662, "holes": -0.071}, "dielectric-dependent hybrid": {"electrons": 2.784, "holes": 0.212}, "that hybrid with spin–orbit coupling": {"electrons": 2.801, "holes": 0.21}}, "calculated_alignment": "straddling (type I)", "layers": [{"material": "BaTiO₃", "is_an_ordered_model_of_an_alloy": false, "strains_along_the_cell_vectors_in_the_plane_percent": [0.0, 0.0], "principal_strains_in_the_plane_percent": [0.0, 0.0], "strain_along_the_growth_percent": -0.01, "mean_bonds_A": {"Ti–O": 1.997}, "mean_B_O_B_angles_degrees": {"in the plane": 180.0, "across the plane": 180.0}, "electronic_permittivity_r2scan": 6.04, "share_of_exact_exchange": 0.165, "orbitals_of_the_edges_r2scan": {"valence": {"O 2p": 1.0}, "conduction": {"Ti 3d": 1.0}}, "gap_eV": {"r²SCAN": 2.173, "HSE06": 3.222, "dielectric-dependent hybrid": 3.203, "that hybrid with spin–orbit coupling": 3.187}, "structure_before_relaxing_A": {"symbols": ["O", "O", "O", "O", "O", "O", "O", "O", "O", "O", "O", "O", "Ti", "Ti", "Ti", "Ti", "Ba", "Ba", "Ba", "Ba"], "cell": [[5.649, 0.0, 0.0], [0.0, 5.649, 0.0], [0.0, 0.0, 7.988]], "positions": [[1.271025, 1.553475, -0.199722], [4.095525, 1.271025, 0.199722], [1.553475, 4.377975, -0.199722], [4.377975, 4.095525, 0.199722], [0.282418, 0.0, 1.997], [2.542082, 2.8245, 1.997], [1.271025, 1.553475, 4.193722], [4.095525, 1.271025, 3.794278], [1.553475, 4.377975, 4.193722], [4.377975, 4.095525, 3.794278], [-0.282418, 0.0, 5.991], [3.106918, 2.8245, 5.991], [0.0, 0.0, 0.0], [2.8245, 2.8245, 0.0], [0.0, 0.0, 3.994], [2.8245, 2.8245, 3.994], [2.8245, 0.0, 1.997], [0.0, 2.8245, 1.997], [2.8245, 0.0, 5.991], [0.0, 2.8245, 5.991]]}, "structure_after_relaxing_A": {"symbols": ["O", "O", "O", "O", "O", "O", "O", "O", "O", "O", "O", "O", "Ti", "Ti", "Ti", "Ti", "Ba", "Ba", "Ba", "Ba"], "cell": [[5.649, 0.0, 0.0], [0.0, 5.649, 0.0], [0.0, 0.0, 7.987592]], "positions": [[1.412402, 1.412211, 7.987475], [4.236902, 1.412289, 0.000116], [1.412098, 4.236711, 7.987475], [4.236598, 4.236789, 0.000116], [0.000198, -4.3e-05, 1.996898], [2.824302, 2.824457, 1.996898], [1.412402, 1.412211, 3.993912], [4.236902, 1.412289, 3.99368], [1.412098, 4.236711, 3.993912], [4.236598, 4.236789, 3.99368], [5.648802, 4.3e-05, 5.990694], [2.824698, 2.824543, 5.990694], [0.0, 0.0, -0.0], [2.8245, 2.8245, -0.0], [-0.0, 0.0, 3.993796], [2.8245, 2.8245, 3.993796], [2.824537, -9e-06, 1.996898], [-3.7e-05, 2.824491, 1.996898], [2.824463, 9e-06, 5.990694], [3.7e-05, 2.824509, 5.990694]]}}, {"material": "LaScO₃", "is_an_ordered_model_of_an_alloy": false, "strains_along_the_cell_vectors_in_the_plane_percent": [-1.47, -1.47], "principal_strains_in_the_plane_percent": [-1.47, -1.47], "strain_along_the_growth_percent": 1.14, "mean_bonds_A": {"Sc–O": 2.091}, "mean_B_O_B_angles_degrees": {"in the plane": 148.7, "across the plane": 149.5}, "electronic_permittivity_r2scan": 4.65, "share_of_exact_exchange": 0.215, "orbitals_of_the_edges_r2scan": {"valence": {"O 2p": 0.959, "La 5p": 0.011, "La 5d": 0.019, "La 4f": 0.006}, "conduction": {"O 2p": 0.025, "Sc 3d": 0.631, "La 5d": 0.107, "La 4f": 0.236}}, "gap_eV": {"r²SCAN": 4.477, "HSE06": 5.812, "dielectric-dependent hybrid": 6.199, "that hybrid with spin–orbit coupling": 6.198}, "structure_before_relaxing_A": {"symbols": ["O", "O", "O", "O", "O", "O", "O", "O", "O", "O", "O", "O", "Sc", "Sc", "Sc", "Sc", "La", "La", "La", "La"], "cell": [[5.649, 0.0, 0.0], [0.0, 5.649, 0.0], [0.0, 0.0, 8.179116]], "positions": [[1.271025, 1.553475, -0.204495], [4.095525, 1.271025, 0.204495], [1.553475, 4.377975, -0.204495], [4.377975, 4.095525, 0.204495], [0.282426, 0.0, 2.044779], [2.542074, 2.8245, 2.044779], [1.271025, 1.553475, 4.294053], [4.095525, 1.271025, 3.885063], [1.553475, 4.377975, 4.294053], [4.377975, 4.095525, 3.885063], [-0.282426, 0.0, 6.134337], [3.106926, 2.8245, 6.134337], [0.0, 0.0, 0.0], [2.8245, 2.8245, 0.0], [0.0, 0.0, 4.089558], [2.8245, 2.8245, 4.089558], [2.8245, 0.0, 2.044779], [0.0, 2.8245, 2.044779], [2.8245, 0.0, 6.134337], [0.0, 2.8245, 6.134337]]}, "structure_after_relaxing_A": {"symbols": ["O", "O", "O", "O", "O", "O", "O", "O", "O", "O", "O", "O", "Sc", "Sc", "Sc", "Sc", "La", "La", "La", "La"], "cell": [[5.649, 0.0, 0.0], [0.0, 5.649, 0.0], [0.0, 0.0, 8.199076]], "positions": [[1.157108, 1.671468, 7.773316], [3.981608, 1.153032, 0.42576], [1.667392, 4.495968, 7.773316], [4.491892, 3.977532, 0.42576], [0.536631, 0.153287, 2.049769], [2.287869, 2.977787, 2.049769], [1.157108, 1.671468, 4.525299], [3.981608, 1.153032, 3.673778], [1.667392, 4.495968, 4.525299], [4.491892, 3.977532, 3.673778], [5.112369, -0.153287, 6.149307], [3.361131, 2.671213, 6.149307], [0.0, -0.0, -0.0], [2.8245, 2.8245, -0.0], [0.0, -0.0, 4.099538], [2.8245, 2.8245, 4.099538], [2.884002, -0.21739, 2.049769], [-0.059502, 2.60711, 2.049769], [2.764998, 0.21739, 6.149307], [0.059502, 3.04189, 6.149307]]}}], "superlattice": {"thicknesses_A": {"BaTiO₃": 22.0, "LaScO₃": 26.6}, "atoms_held": [1, 3, 6, 8, 11, 14, 17, 20, 23, 26, 29, 31, 34, 36, 39, 42, 45, 48, 51, 53, 56, 59, 63, 66, 70, 73, 76, 79, 82, 85, 89, 92, 95, 98, 102, 105, 108, 111, 115, 118], "structure_before_relaxing_A": {"symbols": ["O", "O", "O", "O", "O", "O", "O", "O", "O", "O", "O", "O", "O", "O", "O", "O", "O", "O", "O", "O", "O", "O", "O", "O", "O", "O", "O", "O", "O", "O", "O", "O", "O", "Ti", "Ti", "Ti", "Ti", "Ti", "Ti", "Ti", "Ti", "Ti", "Ti", "Ti", "Ba", "Ba", "Ba", "Ba", "Ba", "Ba", "Ba", "Ba", "Ba", "Ba", "Ba", "O", "O", "O", "O", "O", "O", "O", "O", "O", "O", "O", "O", "O", "O", "O", "O", "O", "O", "O", "O", "O", "O", "O", "O", "O", "O", "O", "O", "O", "O", "O", "O", "O", "O", "O", "O", "O", "O", "O", "Sc", "Sc", "Sc", "Sc", "Sc", "Sc", "Sc", "Sc", "Sc", "Sc", "Sc", "Sc", "Sc", "La", "La", "La", "La", "La", "La", "La", "La", "La", "La", "La", "La", "La"], "cell": [[5.649, 0.0, 0.0], [0.0, 5.649, 0.0], [0.0, 0.0, 48.612875]], "positions": [[1.412402, 1.412211, 48.612758], [1.412402, 1.412211, 7.987475], [1.412402, 1.412211, 15.975067], [4.236902, 1.412289, 7.987708], [4.236902, 1.412289, 15.9753], [1.412098, 4.236711, 48.612758], [1.412098, 4.236711, 7.987475], [1.412098, 4.236711, 15.975067], [4.236598, 4.236789, 7.987708], [4.236598, 4.236789, 15.9753], [0.000198, 5.648957, 1.996898], [0.000198, 5.648957, 9.98449], [0.000198, 5.648957, 17.972082], [2.824302, 2.824457, 1.996898], [2.824302, 2.824457, 9.98449], [2.824302, 2.824457, 17.972082], [1.412402, 1.412211, 3.993912], [1.412402, 1.412211, 11.981504], [1.412402, 1.412211, 19.969096], [4.236902, 1.412289, 3.99368], [4.236902, 1.412289, 11.981272], [4.236902, 1.412289, 19.968864], [1.412098, 4.236711, 3.993912], [1.412098, 4.236711, 11.981504], [1.412098, 4.236711, 19.969096], [4.236598, 4.236789, 3.99368], [4.236598, 4.236789, 11.981272], [4.236598, 4.236789, 19.968864], [5.648802, 4.3e-05, 5.990694], [5.648802, 4.3e-05, 13.978286], [2.824698, 2.824543, 5.990694], [2.824698, 2.824543, 13.978286], [2.824698, 2.824543, 21.965878], [-0.0, -0.0, 0.0], [-0.0, -0.0, 7.987592], [-0.0, -0.0, 15.975184], [2.8245, 2.8245, 7.987592], [2.8245, 2.8245, 15.975184], [-0.0, -0.0, 3.993796], [-0.0, -0.0, 11.981388], [-0.0, -0.0, 19.96898], [2.8245, 2.8245, 3.993796], [2.8245, 2.8245, 11.981388], [2.8245, 2.8245, 19.96898], [2.824537, 5.648991, 1.996898], [2.824537, 5.648991, 9.98449], [2.824537, 5.648991, 17.972082], [5.648963, 2.824491, 1.996898], [5.648963, 2.824491, 9.98449], [5.648963, 2.824491, 17.972082], [2.824463, 9e-06, 5.990694], [2.824463, 9e-06, 13.978286], [3.7e-05, 2.824509, 5.990694], [3.7e-05, 2.824509, 13.978286], [3.7e-05, 2.824509, 21.965878], [1.157108, 1.671468, 23.589887], [1.157108, 1.671468, 31.788963], [1.157108, 1.671468, 39.988039], [3.981608, 1.153032, 24.441407], [3.981608, 1.153032, 32.640483], [3.981608, 1.153032, 40.839559], [3.981608, 1.153032, 0.42576], [1.667392, 4.495968, 23.589887], [1.667392, 4.495968, 31.788963], [1.667392, 4.495968, 39.988039], [4.491892, 3.977532, 24.441407], [4.491892, 3.977532, 32.640483], [4.491892, 3.977532, 40.839559], [4.491892, 3.977532, 0.42576], [0.536631, 0.153287, 26.065416], [0.536631, 0.153287, 34.264492], [0.536631, 0.153287, 42.463568], [2.287869, 2.977787, 26.065416], [2.287869, 2.977787, 34.264492], [2.287869, 2.977787, 42.463568], [1.157108, 1.671468, 28.540946], [1.157108, 1.671468, 36.740022], [1.157108, 1.671468, 44.939098], [3.981608, 1.153032, 27.689425], [3.981608, 1.153032, 35.888501], [3.981608, 1.153032, 44.087577], [1.667392, 4.495968, 28.540946], [1.667392, 4.495968, 36.740022], [1.667392, 4.495968, 44.939098], [4.491892, 3.977532, 27.689425], [4.491892, 3.977532, 35.888501], [4.491892, 3.977532, 44.087577], [5.112369, 5.495713, 21.965878], [5.112369, 5.495713, 30.164954], [5.112369, 5.495713, 38.36403], [5.112369, 5.495713, 46.563106], [3.361131, 2.671213, 30.164954], [3.361131, 2.671213, 38.36403], [3.361131, 2.671213, 46.563106], [-0.0, -0.0, 24.015647], [-0.0, -0.0, 32.214723], [-0.0, -0.0, 40.413799], [2.8245, 2.8245, 24.015647], [2.8245, 2.8245, 32.214723], [2.8245, 2.8245, 40.413799], [2.8245, 2.8245, -0.0], [-0.0, -0.0, 28.115185], [-0.0, -0.0, 36.314261], [-0.0, -0.0, 44.513337], [2.8245, 2.8245, 28.115185], [2.8245, 2.8245, 36.314261], [2.8245, 2.8245, 44.513337], [2.884002, 5.43161, 26.065416], [2.884002, 5.43161, 34.264492], [2.884002, 5.43161, 42.463568], [5.589498, 2.60711, 26.065416], [5.589498, 2.60711, 34.264492], [5.589498, 2.60711, 42.463568], [2.764998, 0.21739, 21.965878], [2.764998, 0.21739, 30.164954], [2.764998, 0.21739, 38.36403], [2.764998, 0.21739, 46.563106], [0.059502, 3.04189, 30.164954], [0.059502, 3.04189, 38.36403], [0.059502, 3.04189, 46.563106]]}, "structure_after_relaxing_A": {"symbols": ["O", "O", "O", "O", "O", "O", "O", "O", "O", "O", "O", "O", "O", "O", "O", "O", "O", "O", "O", "O", "O", "O", "O", "O", "O", "O", "O", "O", "O", "O", "O", "O", "O", "Ti", "Ti", "Ti", "Ti", "Ti", "Ti", "Ti", "Ti", "Ti", "Ti", "Ti", "Ba", "Ba", "Ba", "Ba", "Ba", "Ba", "Ba", "Ba", "Ba", "Ba", "Ba", "O", "O", "O", "O", "O", "O", "O", "O", "O", "O", "O", "O", "O", "O", "O", "O", "O", "O", "O", "O", "O", "O", "O", "O", "O", "O", "O", "O", "O", "O", "O", "O", "O", "O", "O", "O", "O", "O", "O", "Sc", "Sc", "Sc", "Sc", "Sc", "Sc", "Sc", "Sc", "Sc", "Sc", "Sc", "Sc", "Sc", "La", "La", "La", "La", "La", "La", "La", "La", "La", "La", "La", "La", "La"], "cell": [[5.649, 0.0, 0.0], [0.0, 5.649, 0.0], [0.0, 0.0, 48.612875]], "positions": [[1.32174, 1.426481, 48.228214], [1.412402, 1.412211, 7.987475], [1.350111, 1.391698, 15.979568], [4.236902, 1.412289, 7.987708], [4.181328, 1.434297, 15.997633], [1.416639, 4.34484, 48.224518], [1.412098, 4.236711, 7.987475], [1.353447, 4.258662, 15.969824], [4.236598, 4.236789, 7.987708], [4.182275, 4.215955, 15.992342], [0.108734, 5.642508, 1.941191], [0.000198, 5.648957, 9.98449], [0.001211, 5.63149, 17.990943], [2.73949, 2.804197, 2.058076], [2.824302, 2.824457, 9.98449], [2.752839, 2.834018, 17.966648], [1.394001, 1.357927, 4.015284], [1.412402, 1.412211, 11.981504], [1.390913, 1.353217, 20.076064], [4.27094, 1.353712, 3.953869], [4.236902, 1.412289, 11.981272], [4.19741, 1.428877, 19.897085], [1.421491, 4.19542, 4.015328], [1.412098, 4.236711, 11.981504], [1.389335, 4.280719, 20.10434], [4.217454, 4.1921, 3.95591], [4.236598, 4.236789, 11.981272], [4.141444, 4.254294, 19.969506], [5.639693, -0.010925, 5.987208], [5.648802, 4.3e-05, 13.978286], [2.83396, 2.810782, 6.010955], [2.824698, 2.824543, 13.978286], [2.941225, 2.674426, 21.893757], [-0.064275, 0.03183, -0.056605], [0.0, 0.0, 7.987592], [0.102738, -0.00029, 15.976941], [2.8245, 2.8245, 7.987592], [2.923083, 2.827915, 15.987947], [0.017492, 0.102513, 3.995905], [0.0, 0.0, 11.981388], [0.064144, 0.030668, 19.994861], [2.809745, 2.934548, 3.970695], [2.8245, 2.8245, 11.981388], [2.926257, 2.856119, 19.995627], [2.834348, 5.674376, 1.989983], [2.824537, 5.648991, 9.98449], [2.846085, 5.658709, 17.965708], [5.63353, 2.85007, 1.992303], [5.648963, 2.824491, 9.98449], [5.679591, 2.832776, 17.979631], [2.830506, 0.018341, 6.001298], [2.824463, 9e-06, 13.978286], [-0.00425, 2.842268, 6.001375], [3.7e-05, 2.824509, 13.978286], [0.033303, 2.874586, 22.001757], [1.165437, 1.668425, 23.920431], [1.157108, 1.671468, 31.788963], [1.156412, 1.668977, 39.989663], [3.980874, 1.107489, 24.252171], [3.981608, 1.153032, 32.640483], [3.981328, 1.152565, 40.847535], [4.256858, 1.34571, 0.02449], [1.813829, 4.589173, 23.651031], [1.667392, 4.495968, 31.788963], [1.666026, 4.494575, 39.988124], [4.52456, 3.9561, 24.412978], [4.491892, 3.977532, 32.640483], [4.489505, 3.977073, 40.849164], [4.323315, 4.248883, 0.019794], [0.508575, 0.073999, 26.089087], [0.536631, 0.153287, 34.264492], [0.527799, 0.14706, 42.462618], [2.34194, 3.011575, 26.083388], [2.287869, 2.977787, 34.264492], [2.28942, 2.974643, 42.456017], [1.163481, 1.672348, 28.517428], [1.157108, 1.671468, 36.740022], [1.09579, 1.71595, 44.896585], [3.990043, 1.150933, 27.659451], [3.981608, 1.153032, 35.888501], [3.946394, 1.110368, 44.129696], [1.6728, 4.488556, 28.562236], [1.667392, 4.495968, 36.740022], [1.715671, 4.538759, 44.903802], [4.51346, 3.962843, 27.718904], [4.491892, 3.977532, 35.888501], [4.521252, 3.938571, 44.145715], [5.355315, 5.661677, 21.898185], [5.113038, 5.501437, 30.170974], [5.112369, 5.495713, 38.36403], [5.228079, 5.56623, 46.558361], [3.368111, 2.661712, 30.169899], [3.361131, 2.671213, 38.36403], [3.258014, 2.702438, 46.516753], [0.073751, -0.035641, 24.05262], [0.0, 0.0, 32.214723], [-0.002985, -0.00203, 40.410897], [2.807652, 2.807875, 24.057735], [2.8245, 2.8245, 32.214723], [2.824865, 2.822608, 40.409461], [2.831351, 2.860028, -0.064978], [0.001255, -0.010459, 28.122718], [0.0, 0.0, 36.314261], [0.018526, -0.014168, 44.504979], [2.848476, 2.831281, 28.125778], [2.8245, 2.8245, 36.314261], [2.796751, 2.806992, 44.497625], [2.899207, 5.446654, 26.016376], [2.884002, 5.43161, 34.264492], [2.880253, 5.422624, 42.467445], [5.636894, 2.599029, 26.073929], [5.589498, 2.60711, 34.264492], [5.586724, 2.597938, 42.473201], [2.886429, 0.125492, 21.963841], [2.766933, 0.215383, 30.165056], [2.764998, 0.21739, 38.36403], [2.803705, 0.137946, 46.582469], [0.068771, 3.041272, 30.15696], [0.059502, 3.04189, 38.36403], [-0.00929, 2.958125, 46.585554]]}}, "run_times": ["r²SCAN relaxation of a strained layer in the DFT code, 4 runs (20 atoms): 22 to 39 s each on 16 vCPUs (AMD EPYC).", "r²SCAN bands and permittivity of a strained layer in the DFT code, 2 runs (20 atoms): 65 to 106 s each on 16 vCPUs (AMD EPYC, Intel Xeon).", "r²SCAN, HSE06, dielectric-dependent hybrid and spin–orbit levels of a strained layer in the DFT code, 2 runs (20 atoms): 122 to 180 s each on 16 vCPUs (AMD EPYC).", "r²SCAN relaxation of the superlattice (120 atoms): 424 s on 16 vCPUs (Intel Xeon)."]}